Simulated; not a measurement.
{"film": "amorphous Ga–Zn oxide (Ga:Zn = 2:1)", "defect": "one added H", "method": "Plane-wave PAW DFT in VASP 6.6.1, with the potentials In_d, Ga_d_GW, Zn, O and H, at 450 eV, in a periodic amorphous cell of about 72 metal atoms, made self-consistent at the one k-point (¼, ¼, ¼). Each run begins with a rough one in PBEsol, which in a charged cell gives a BRMIX warning, as it starts from neutral atoms. Every run is a single point at a structure that r²SCAN relaxed in our DFT code, in a cell that a learned potential had quenched. A defect's structure is a minimum from a search about one site. It needn't be the lowest there, nor its charge the stable one. The cell has one defect for about 100 O, and a uniform background cancels any charge. Its O are matched to the perfect film's by the least movement, which also names any vacant site, and a distance from the defect is from the nearest of that site and its H. r²SCAN and LAK are meta-GGAs, and HSE06 is a screened hybrid. A shift is a core electron's binding energy, as XPS sees it, less its element's mean in the perfect cell. An initial-state shift has no hole, and is that of the depth of r²SCAN's 1s level, for the metals too. A shift with the hole comes from the cost in total energy of taking an electron from one atom's O 1s, In 3d, Ga 2p or Zn 2p shell and out of the cell, while the valence electrons relax, without spin, and the atoms and the other core electrons are held. That cost less the 1s level's depth is set against its mean over eight O, or two atoms of that metal, drawn at random from the perfect cell, and the difference is added to the initial-state shift. A defect's cell is aligned with the perfect one on the levels of the half of the atoms that lie furthest from the defect. The atoms described are any hydroxyl's O, the nearest metal to any H on metal and, where electrons are trapped, the nearby metal or pair of metals whose spheres gain most s electrons in r²SCAN. Beside an H, those must also match the metals that hold the electrons in our DFT code. If that leaves no O or no metal, the most changed one is added, which is that within 4 Å whose 1s level the defect moves most, up or down. In, Ga and Zn count as bonded to O within 2.65, 2.35 and 2.5 Å, and to H within 2.45, 2.2 and 2.25, and H to O within 1.3.", "film's_making": "The film is modelled by 8 cubic, periodic and stoichiometric cells of 168 atoms, with no surface and no hydrogen of their own. A learned potential cooled each from a melt, at 10 K/ps from 1,900 to 700 K, at no pressure. r²SCAN relaxed the cells to zero pressure, though a cube keeps a shear stress of about 1 GPa, and aged them: it put a vacancy (neutral, and +2) or a proton at each O, or a hydride beside each metal atom, relaxed, undid that and relaxed again, and kept any form that was over 0.04 eV lower with no O–O or metal–metal bond. A wider search can still find lower ones. A sputtered or ALD film isn't made so, and its structure may differ.", "known_errors": "An initial-state shift can have the wrong sign beside a defect: in our first 450 or so defects, r²SCAN's hole added 0.4 to 1.0 eV at a hydroxyl, and took 0.3 to 1.0 eV from a metal with trapped electrons, 0.2 ± 0.1 from a hydride's metal and 0.1 ± 0.2 from an O beside a vacancy. Beside a charged defect that was alone, with no free carriers, the shifts would be roughly 0.2 eV higher for each positive charge and lower for each negative one, which can be 100% of them, and that isn't added. The few drawn atoms leave the zero of the shifts with a hole unsure by about 0.04 eV, or 8% of a shift of 0.5 eV. In five defects' cells, a cutoff of 600 eV or four k-points moved r²SCAN's shifts by at most 0.01 eV, or 2% of their mean size. Between gases, such shifts were within about 5% of those of PySCF with all electrons, though each metal had only two or three gases. No larger cell was tried, and no second code has repeated a film.", "lab_check": "Against hydroxyls' measured O 1s shifts in eight crystalline hydroxides and oxyhydroxides, r²SCAN's were 14% (0.16 eV) off on average, mostly too small, which passes our bar of 25%. LAK's and HSE06's were 12% off. In amorphous InGaZnO₄, ZnGa₂O₄ and ZnAl₂O₄, seven separations of O 1s from a metal's line, less the same in that metal's own oxide, were 92% (0.23 eV) off in r²SCAN, which misses that bar, though the sources themselves scatter by 0.1 to 0.3 eV. The shifts of metal–metal bonds in GaSe and InSe had the right sign and were 33% too small, but are too few for a test. No shift at a vacancy or a hydride was checked.", "series": "XPS shifts: added H atoms in amorphous Ga–Zn oxide (Ga:Zn = 2:1)", "cell": {"name": "cell 7, site 88", "atoms_with_no_defect": "Ga48 Zn24 O96", "side_Å": 12.9, "film's_density_g/cm³": 5.08}, "charge": "−1", "hydrogen_is": "a hydroxyl", "atoms_within_4_Å_of_the_defect_or_described_below,_by_their_numbers_in_this_cell,_xyz_in_Å": "H 168: 0.00 0.00 0.00; O 160: -0.83 0.47 -0.17; O 103: 1.21 -0.64 1.41; O 98: 0.67 -0.41 -2.23; Ga 29: -0.48 2.37 -0.11; Ga 34: -1.06 0.31 -2.24; O 88: 1.21 2.21 0.63; Ga 46: -0.23 -0.99 2.42; Ga 31: 1.90 1.01 1.85; Zn 66: 2.22 -2.01 0.26; O 152: -1.06 0.66 2.76; O 101: -1.46 -2.10 1.65; O 109: 0.74 -2.92 -0.76; O 82: -0.90 2.28 -2.03; O 124: 3.09 -0.57 -0.77; Ga 47: 0.83 -2.20 -2.44; Zn 56: 2.47 0.39 -2.33; Ga 43: -2.63 1.22 1.91; O 153: -2.17 2.63 0.78; Ga 45: -3.08 -1.71 0.79; O 99: -3.56 0.04 0.87; O 78: -2.87 -2.57 -0.82; Ga 16: -3.16 -1.09 -2.12; Zn 49: 2.95 2.67 -0.14", "about_this_form": ["Its H is bonded as at charge +1, and metals nearby trap the two further electrons. Except in Ga-rich films with no In, such forms nearly always lie over their site's form at +1 in HSE06, even with the Fermi level at the conduction edge.", "The film doesn't go back once this defect is undone, so its changes include a lasting rearrangement."], "atoms": [{"line": "O 1s of atom 160", "is": "a hydroxyl's O", "neighbours_(and_how_many_O_each_metal_has)": "Ga at 1.93 Å (5 O), Ga at 2.09 Å (4 O); H at 0.973 Å", "from_the_defect_Å": 0.97, "in_the_perfect_film": "Ga at 1.79 Å (4 O), Ga at 1.79 Å (4 O)", "moved_from_there_Å": 2.05, "initial-state_shift_in_r²SCAN_eV": -0.09, "of_which_the_change_from_the_perfect_film_eV": 0.76, "shift_with_the_hole_eV": {"r²SCAN": 0.36, "LAK": 0.48, "HSE06": 0.35}}, {"line": "Ga 2p of atom 16", "is": "a metal with a share of the trapped electrons", "neighbours": "O at 1.84, 1.92 and 1.99 Å; nearest metal Ga at 2.52 Å", "from_the_defect_Å": 3.95, "in_the_perfect_film": "O at 1.79, 1.80, 1.87 and 1.92 Å; nearest metal Ga at 2.94 Å", "moved_from_there_Å": 0.3, "s_electrons_gained_in_r²SCAN": 0.11, "initial-state_shift_in_r²SCAN_eV": 0.1, "of_which_the_change_from_the_perfect_film_eV": 0.27, "shift_with_the_hole_eV": {"r²SCAN": -0.27, "LAK": -0.27, "HSE06": -0.31}}, {"line": "Ga 2p of atom 34", "is": "a metal with a share of the trapped electrons", "neighbours": "O at 1.88, 1.99, 2.09 and 2.12 Å; nearest metal Ga at 2.52 Å", "from_the_defect_Å": 2.5, "in_the_perfect_film": "O at 1.79, 1.81, 1.89 and 1.91 Å; nearest metal Ga at 3.02 Å", "moved_from_there_Å": 0.55, "s_electrons_gained_in_r²SCAN": 0.06, "initial-state_shift_in_r²SCAN_eV": 0.09, "of_which_the_change_from_the_perfect_film_eV": 0.19, "shift_with_the_hole_eV": {"r²SCAN": -0.3, "LAK": -0.27, "HSE06": -0.35}}], "other_atoms_within_4_Å": {"columns": "the atom (and its neighbours), its distance from the defect in Å, its initial-state shift in r²SCAN, and the change in that from the perfect film, in eV", "rows": ["O 103 (Ga2Zn) 1.97 0.01 0.17", "O 98 (Ga2Zn) 2.37 -0.51 -0.21", "Ga 29 (5 O, was 4 O) 2.42 0.10 -0.59", "O 88 (Ga2Zn) 2.60 0.01 -0.41", "Ga 46 (4 O) 2.62 0.36 0.04", "Ga 31 (4 O) 2.84 0.31 -0.01", "Zn 66 (5 O) 3.01 -0.55 0.12", "O 152 (Ga3) 3.03 0.69 -0.13", "O 101 (Ga3) 3.05 0.65 0.01", "O 109 (Ga2Zn) 3.11 -0.12 0.03", "O 82 (Ga3Zn) 3.18 0.74 -0.46", "O 124 (GaZn2) 3.23 -1.33 0.05", "Ga 47 (4 O) 3.39 0.01 -0.07", "Zn 56 (4 O) 3.42 -0.56 0.02", "Ga 43 (4 O) 3.47 0.30 -0.20", "O 153 (Ga3) 3.50 0.28 -0.53", "Ga 45 (4 O) 3.61 0.43 0.00", "O 99 (Ga2Zn) 3.67 0.16 -0.05", "O 78 (Ga3) 3.94 0.46 -0.08", "Zn 49 (4 O) 3.98 0.35 -0.07"]}, "initial-state_shifts_in_r²SCAN_of_the_cell's_95_O_other_than_a_hydroxyl's": {"mean_change_from_the_perfect_film_of_the_11_within_4_Å_eV": -0.15, "greatest_eV": {"here": 0.97, "at_the_same_sites_in_the_perfect_film": 1.2}, "number_over_+0.8_eV": {"here": 2, "at_the_same_sites_in_the_perfect_film": 4}}, "rough_addition_to_the_shifts_beside_the_defect_if_it_were_alone,_with_no_background_or_free_carriers,_as_a_point_charge_in_the_film's_calculated_static_permittivity_eV": -0.25, "mean_seconds_for_one_hole_on_16_vCPUs,_with_the_last_two_starting_from_r²SCAN's_orbitals": {"the start in PBEsol": 213, "r²SCAN": 270, "LAK": 293, "HSE06": 2502}, "run_times": ["r²SCAN ground state, with core levels and field gradients, in VASP, 2 runs (168 to 169 atoms): 568 to 1,097 s each on 16 vCPUs (AMD EPYC).", "single points with a core hole in r²SCAN, then LAK, then HSE06, in VASP, 3 runs (169 atoms): 2,892 to 3,612 s each on 16 vCPUs (AMD EPYC).", "LAK ground state, with core levels and field gradients, in VASP (169 atoms): 430 s on 16 vCPUs (AMD EPYC).", "HSE06 ground state, with core levels and field gradients, in VASP (169 atoms): 4,779 s on 16 vCPUs (AMD EPYC)."]}